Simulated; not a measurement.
{"formula": "NpBr3", "space_group": "P6_3/m", "property": "magnetic ground state among collinear orders", "method": {"name": "r²SCAN+U (U = 1 eV on Np)", "program": "dft", "known_error": "Our tests don't give its error for the magnetic order of a compound of Np or Pu, and it can choose the wrong order, or give one to a crystal that really has none."}, "notes": ["The moments are spins alone, and a site's is that within a sphere whose radius is about 0.4 of its atom's shortest bond.", "The values with spin–orbit coupling rest on a further run, with no atom moved and the spins started along c. All the others leave it out.", "The moments on neptunium are the spins alone, without the orbital moment, which opposes the spin and is usually as large or larger. The real moments on neptunium, and their order, may be quite different, or they may vanish.", "With spin–orbit coupling a gap in r²SCAN+U is usually too narrow, so it needn't be nearer the real one than the gap without."], "caution": "Some of these results are doubtful; see the notes after them.", "values": {"magnetic_order": "ferromagnetic", "kind_of_order_is_decided_in_this_method": true, "net_moment_μB_per_formula_unit": 4.0, "magnetisation_T": 0.38, "site_moments_μB": {"Np": 3.84}, "with_spin_orbit": {"sizes_of_spin_moments_μB": {"Np": 3.72}, "net_spin_moment_μB_per_formula_unit": 3.88}, "without_it_on_the_same_k_points": {"sizes_of_spin_moments_μB": {"Np": 3.84}, "net_spin_moment_μB_per_formula_unit": 4.0}, "list_of_orders": [{"order": "parallel spins", "energy_meV_per_magnetic_atom": 0}, {"order": "spins opposed in none of the Np–Np pairs at 4.43 Å and 1/3 at 5.13 Å", "energy_meV_per_magnetic_atom": 1.2}, {"order": "spins opposed in all of the Np–Np pairs at 4.43 Å and half at 5.13 Å", "energy_meV_per_magnetic_atom": 1.6}, {"order": "spins opposed in none of the Np–Np pairs at 4.43 Å and 2/3 at 5.13 Å", "energy_meV_per_magnetic_atom": 2.5}]}, "structure": {"cell": {"a": 8.017, "c": 4.43}, "sites": [["Np", "2c", "1/3", "2/3", 0.25], ["Br", "6h", 0.3881, 0.0866, 0.25]], "relaxed_in": "r²SCAN+U (U = 1 eV on Np)", "starting_structure": "a measured one from the Crystallography Open Database"}, "measured": ["Measurements find no magnetic order, down to 2.7 K, from the magnetic susceptibility (Jones et al., The Journal of Chemical Physics, 1974)."], "ground_state": {"method": "r²SCAN+U", "program": "dft", "energy_above_hull_meV_per_atom": 0}, "notes_on_the_results": {"notes": ["By their coarse meshes of k-points, the list's energies can be several meV off.", "This is the lowest state found from five collinear starts. The list's distances and energies, per Np, are from rougher runs with fewer k-points, on the structure relaxed from parallel spins. With the full k-points, and relaxed only where that promised a gain, the best other state lies 1.2 meV per Np higher. The list leaves out further states, from +3.8 up.", "An order of the f orbitals shifts atoms by up to 0.02 Å, which is averaged out in the structure that is given. Before that averaging, Np has 9 Br (3 at 3.05, 3 at 3.08 and 3 at 3.17 Å).", "The electrons with a U may settle in several states, and this is the lowest that a search found in this cell. The orbitals with a U have less symmetry than the starting structure, and the atoms were free to follow."]}}